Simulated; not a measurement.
{"property": "adsorption energy", "adsorbate": "CCTBA", "adsorbate_name": "dicobalt hexacarbonyl tert-butylacetylene", "adsorbate_formula": "C12H10Co2O6", "surface": "a free sheet of graphene", "series": ["Adsorption of CCTBA on layered materials, changing the material"], "definition": "The energy of the slab with one adsorbate, less those of the relaxed clean slab and the free adsorbate, so that a negative one means binding. It has no zero-point, thermal or spin–orbit term.", "method": "Plane-wave PAW DFT, with a dipole correction and Gaussian smearing of 0.2 eV, extrapolated to none. r²SCAN+rVV10 relaxed the slabs at a cutoff of 570 eV with a shifted 3×3 mesh. rev-vdW-DF2 and RPBE-D3 are self-consistent single points on those structures, at 510 eV. D3 is the dftd3 library's, with zero damping for RPBE. The free adsorbate is in a box, at Γ with 0.01 eV of smearing, relaxed from a conformer that the learned potential OrbMol chose. The DFT code's cutoffs are the middle of a smooth edge, and its single points have its search for lower electronic states. The slab's runs have no spin, and that with the adsorbate was tested for a magnetic state.", "slab": "The sheet has the bulk crystal's lattice, and one atom is held so that it can't drift. Its cell has 50 C, and one adsorbate on one side, which is 0.77 per nm².", "search": "The learned potential PET-MAD with D3 and another learned potential proposed poses from 240 starts and 50 further moves. DFT took a few steps in 14 trials, and went on to relax 2. The search was for the whole molecule, and didn't look for its reactions, whose products may lie much lower. A further search with PET-MAD, from 80 more starts, let the molecule's ligands slip on its metal, and DFT's trials include its best whole poses. Starts were put in contact, so a barrier may lie between the gas and a structure here.", "known_errors": "Against 9 measured energies of hydrocarbons, N₂ and CO on graphite or graphene, r²SCAN+rVV10 passed our check. It missed them by 0.01 eV on average (3% of their mean), and changes between like cases by 0.02 eV (7%). The other methods' errors in the energies were 6% in rev-vdW-DF2 and 6% in RPBE-D3. None of those adsorbates had Co, so this case counts as unchecked. In 76 adsorptions of molecules on silicon and, less often, its oxide and nitride, mostly weak ones, the mean differences from our values corrected to CCSD(T) were 8% (0.05 eV) for r²SCAN+rVV10, 10% for rev-vdW-DF2, 12% for ωB97M-V, 15% for RPBE-D3 and 17% for HSE06-D3. In 70 random cases, two searches that were at least as thorough as this one differed by over 0.05 eV in five (by up to 1.2 eV, or about 50%), and in a sixth only one of them found a minimum with the molecule whole. So a lower structure is missed in a few per cent or more. In 25 cases, 1.3 to 2 times the area moved the energy by 0.02 eV on average (1%), and 0.19 at most. In 27 cases on nine crystalline faces, a slab half as thick again moved it by 0.01 eV on average (1%) and 0.08 at most, but on rutile TiO₂(110) the thickness moved it by up to 0.3 eV (12%).", "adsorption_energy_eV": {"r²SCAN+rVV10": -0.75, "rev-vdW-DF2": -0.72, "RPBE-D3": -0.73}, "agreement": "The 3 functionals agree on the sign. They span 0.03 eV, or 4% of r²SCAN+rVV10's value.", "log10_of_the_desorption_rate_per_s": {"about": "Only an estimate, which takes the binding energy for the barrier. Its prefactor of 1e16 per second is assumed, and could be off by two or three powers of ten. Each 0.1 eV of error in the energy is about another, and r²SCAN+rVV10 mostly binds too strongly, so the true rate is probably higher, and may lie outside the range. A reaction may come first.", "150 °C": {"r²SCAN+rVV10": 7, "range_over_the_functionals": [7, 7]}, "300 °C": {"r²SCAN+rVV10": 9, "range_over_the_functionals": [9, 10]}}, "in_r²SCAN+rVV10": {"geometry": {"about": "A bond here is a distance within 0.4 Å of the sum of two covalent radii, or 0.3 Å with H.", "binding": "No atom of it is within bonding distance of the surface, and it has no ordinary hydrogen bond.", "pair_that_comes_nearest_to_a_bond_ang": {"adsorbate H to surface C": 2.48}, "height_of_its_lowest_C_over_the_outermost_C_ang": 3.06, "its_most_changed_bonds_free_and_adsorbed_ang": {"Co–Co": [[2.445, 2.462]], "Co–C": [[1.944, 1.931], [1.965, 1.974], [1.94, 1.931], [1.966, 1.973]]}, "largest_move_in_the_slab_but_for_H_ang": {"C": 0.08}, "shortest_distance_to_its_periodic_images_ang": 4.99}, "parts_of_the_energy_eV": {"straining_the_slab": 0.01, "straining_the_adsorbate": 0.01, "between_its_periodic_images_without_the_slab": -0.02, "joining_the_two_in_those_shapes": -0.75}, "rVV10's_term_within_the_whole_eV": -0.59, "bader_charges_e": {"net_on_the_adsorbate's_atoms": -0.03}, "dipole_of_the_free_adsorbate_debye": 2.81, "work_function_clean_and_covered_eV": [4.27, 4.54], "structure": {"about": "In Å, from the slab's nearest atom, with z along the outward normal.", "cell_ang": [[12.274, 0.0, 0.0], [-6.137, 10.629, 0.0], [0.0, 0.0, 24.0]], "adsorbate": ["C 3.94 1.91 4.06", "C 3.25 0.69 4.69", "C 3.91 -0.59 4.14", "C 3.39 0.74 6.21", "C 1.82 0.69 4.25", "C 1.10 0.69 3.12", "Co 0.28 1.93 4.36", "C 0.20 2.24 6.12", "O 0.16 2.43 7.24", "C -1.36 2.18 3.71", "O -2.40 2.35 3.27", "C 0.99 3.41 3.75", "O 1.42 4.38 3.32", "Co 0.27 -0.53 4.37", "C 0.96 -2.02 3.75", "O 1.38 -2.99 3.32", "C 0.19 -0.83 6.12", "O 0.15 -1.01 7.25", "C -1.37 -0.77 3.72", "O -2.41 -0.93 3.28", "H 5.01 1.88 4.28", "H 3.54 2.84 4.47", "H 3.82 1.92 2.98", "H 3.79 -0.66 3.06", "H 4.98 -0.57 4.36", "H 3.48 -1.48 4.60", "H 2.94 1.64 6.61", "H 2.91 -0.12 6.67", "H 4.44 0.73 6.49", "H 1.21 0.69 2.06"], "nearest_atoms_of_the_slab": ["C 0.00 0.00 0.00", "C 1.23 -0.71 0.00", "C 0.00 1.42 0.00", "C 2.46 0.00 0.00", "C 1.23 2.13 -0.01", "C 2.46 1.42 0.00", "C 3.68 2.13 0.03", "C 3.68 -0.71 0.03", "C 4.91 1.42 0.05", "C 4.91 0.00 0.05", "C 3.68 -2.13 0.06", "C 3.68 3.54 0.05", "C -2.45 1.42 0.05", "C -2.45 0.00 0.05", "C 1.23 3.54 0.03", "C 1.23 -2.13 0.04", "C 2.46 4.25 0.05", "C 2.46 -2.83 0.06", "C -1.23 2.13 0.03", "C -3.68 2.13 0.07", "C -3.68 -0.71 0.08", "C -1.23 -0.71 0.04", "C 0.00 -2.83 0.06", "C 0.00 4.25 0.06", "C -1.23 3.54 0.06", "C -3.68 3.54 0.08", "C -1.23 -2.12 0.06", "C 2.46 -4.25 0.08"]}}, "orbital_levels_from_the_vacuum_eV": {"about": "An empty level within 1.2 eV of the vacuum is left out.", "r²SCAN+rVV10": {"free_adsorbate": {"highest_filled": -6.08, "lowest_empty": -3.33}}}, "runs_below": "They are those on the slab with its adsorbate, and any that ran out of memory. The references' had like inputs, and are left out with their warnings. The first steps were stopped after six on purpose, which the DFT code can call a failure.", "run_times": ["relaxations with a learned potential, and not DFT (80 atoms): 38 s on one shared H100.", "search for poses with the learned potential PET-MAD-S 1.6.0 and D3, 2 runs (80 atoms): 1,886 to 2,234 s each on 16 vCPUs (AMD EPYC).", "r²SCAN+rVV10 first steps from several poses in the DFT code, 4 runs (80 atoms): 553 to 1,150 s each on 8 vCPUs (AMD EPYC, Intel Xeon).", "r²SCAN+rVV10 relaxation, 3 runs (80 atoms): 220 to 537 s each on 8 vCPUs (AMD EPYC, Intel Xeon).", "r²SCAN+rVV10 single point (80 atoms): 1,354 s on 8 vCPUs (Intel Xeon).", "rev-vdW-DF2 and RPBE single points (80 atoms): 161 s on 8 vCPUs (Intel Xeon)."]}